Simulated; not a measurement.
{"formula": "Cu2ZnSiTeSe3", "space_group": "Cm", "property": "piezoelectric response", "method": {"name": "r²SCAN, from the Berry phases and stresses of strained cells, the Born charges and the vibrations at Γ, at 0 K", "program": "dft", "known_error": "In our tests of r²SCAN on three crystals like wurtzite, d₃₃ was 2 to 20% from the measured one, and a soft crystal's coefficients, or those whose electrons' and atoms' parts largely cancel, can be much further off."}, "notes": ["The coefficients are the independent ones of one domain, in Voigt's notation, with x along a and y in the plane of a and b. e is for a held strain, and d for a free crystal.", "The values leave out spin–orbit coupling.", "The remaining notes are on the crystal's structure and ground state.", "r²SCAN puts Cu's and Ag's filled d levels too high, so such a compound's gap is typically 0.6 to 1.1 eV too narrow, and can close."], "caution": "Some of these results are doubtful; see the notes after them.", "values": {"largest_longitudinal_e_C_per_m2": 0.05, "largest_longitudinal_d_pC_per_N": 0.7, "largest_shear_d_pC_per_N": 1.4, "size_of_hydrostatic_d_pC_per_N": 0.4, "largest_longitudinal_g_mV_m_per_N": 7.2, "largest_thickness_coupling_k2_percent": 0.0, "largest_shear_thickness_coupling_k2_percent": 0.1, "largest_clamped_film_e31f_C_per_m2": 0.07, "largest_harvesting_figure_GPa": 0.0, "e_C_per_m2": {"e11": -0.02, "e12": -0.01, "e13": -0.04, "e15": -0.01, "e24": 0.03, "e26": -0.01, "e31": -0.05, "e32": 0.04, "e33": 0.03, "e35": -0.01}, "d_pC_per_N": {"d11": 0.1, "d12": 0.2, "d13": -0.6, "d15": -0.3, "d24": 0.7, "d26": -0.4, "d31": -0.8, "d32": 0.3, "d33": 0.6, "d35": -0.3}, "elastic_constants_GPa": {"C11": 118, "C12": 32.9, "C13": 54.4, "C22": 110, "C23": 54.9, "C33": 91.9, "C44": 41.7, "C55": 41.0, "C66": 19.3, "C15": 0.2, "C25": -0.7, "C35": 0.3, "C46": -0.8}}, "structure": {"cell": {"a": 8.013, "b": 7.932, "c": 6.888, "beta": 124.97}, "sites": [["Cu", "4b", 0, 0.2351, 0], ["Zn", "2a", 0.4957, 0, 0.4789], ["Si", "2a", 0.9779, 0, 0.4797], ["Te", "2a", 0.3614, 0, 0.7488], ["Se", "2a", 0.873, 0, 0.7303], ["Se", "4b", 0.3649, 0.264, 0.2343]], "relaxed_in": "r²SCAN", "starting_structure": "a calculated one from the Open Quantum Materials Database"}, "ground_state": {"method": "r²SCAN", "program": "dft", "energy_above_hull_meV_per_atom": 30, "magnetic_order": "none"}, "notes_on_the_results": {"notes": ["The longitudinal e is largest in size along (x, y, z) = (−0.17, 0.69, 0.70), at +0.05 C/m². Of that, +0.61 comes from the electrons with the atoms held, and −0.56 from the atoms' shifts.", "A plate's most nearly longitudinal thickness vibration has a coupling k² of under 0.1%, however the plate is cut. A shear thickness vibration's k² is up to 0.1%, with the normal along (x, y, z) = (−0.63, 0.00, 0.78). Its motion is along (x, y, z) = (0.71, 0.00, 0.70), with an e of 0.04 C/m² in size and a stiffness at zero field of 25.0 GPa. The static permittivity along that normal is 11.1.", "In a film that its substrate holds in the plane, the transverse coefficient e₃₁,f, which is the charge on its faces for a stretch in the plane, is up to 0.07 C/m² in size, with the film's normal along (x, y, z) = (−0.12, 0.00, 0.99). With that normal, e₃₁,f is −0.07 C/m² for a stretch along (x, y, z) = (0.99, 0.00, 0.12), against +0.02 for one across that. Of the −0.07, −0.54 comes from the electrons with the atoms held, and +0.47 from the atoms' shifts. The harvesting figure e₃₁,f²/ε is under 0.1 GPa.", "In size, the largest longitudinal d is 0.7 pC/N, along (x, y, z) = (−0.18, 0.32, 0.93). The largest voltage coefficient g of a plate with electrodes on its faces, which is d over the free crystal's permittivity, both along its normal, is 7.2 mV m/N, along (x, y, z) = (−0.19, 0.00, 0.98). The largest shear coefficient of any cut is 1.4 pC/N in size, with the field along (x, y, z) = (−0.66, 0.00, 0.75), and the shear in a plane that contains the field. The hydrostatic coefficient, which is the polarisation that an equal pressure on all sides gives, is 0.4 pC/N in size.", "No total e here reaches 0.1 C/m², and two programs' values can differ by 0.02 C/m², so e and the figures that follow from it are rough."]}, "run_times": {"this_property": ["r²SCAN DFPT Γ-point phonons, permittivity and Born charges with their ground state (8 atoms, 245 k-points, further k-points of its own for the field's response): 2.4 min on 16 vCPUs (AMD EPYC).", "r²SCAN single point with Berry-phase polarisation, 9 runs (8 atoms, 448 k-points): 38 to 72 s each on 16 vCPUs (AMD EPYC), summing to 8.1 min.", "Together these used 2.8 vCPU-hours."]}}